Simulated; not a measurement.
{"formula": "AgMn5Cl12", "space_group": "C2/m", "property": "effective masses", "method": {"name": "r²SCAN+U+rVV10 without spin–orbit coupling or phonons, as the bare bands' conductivity masses, averaged over each edge's carriers at 300 K", "program": "The DFT code and BoltzTraP2 26.3.1"}, "notes": ["The layers lie in the ab plane.", "A carrier's mass is the harmonic mean over directions.", "The distance to the next band is the least at one k-point, among the states within 0.1 eV of the edge.", "The moments are held in their order, which a real crystal may have lost at 300 K. Another order, even of nearly the same energy, can halve or double a heavy mass.", "Values are capped at 50 mₑ. A heavier mass is only rough, and the interpolation's noise can make it far too light.", "The calculated cell is nearly 6 copies of a smaller one. That folds the bands, so the next band can be the same one, brought from another wavevector.", "These masses can depend strongly on the U, and with the same U two codes differed by a quarter in one of our tests. Real carriers in such a crystal may hop as small polarons, which are left out.", "The remaining notes are on the crystal's structure and ground state.", "r²SCAN+U+rVV10 can choose the wrong magnetic order, or give one to a crystal that really has none."], "caution": "Some of these results are doubtful; see the notes after them.", "values": {"electron_mass_mₑ": 13, "electron_masses_by_direction_mₑ": {"at 2° from a": 6.3, "along b": 18, "at 2° from the normal to the ab plane": "over 50"}, "electron_mass_within_layers_mₑ": 9.4, "electron_density_of_states_mass_mₑ": 8.7, "effective_density_of_conduction_states_at_300_K_per_cm3": 6.4e+20, "distance_to_the_next_conduction_band_of_its_spin_eV": 3.77, "hole_mass_mₑ": 8.2, "hole_masses_by_direction_mₑ": {"along a": 5.5, "along b": 6.0, "normal to the ab plane": "over 50"}, "hole_mass_within_layers_mₑ": 5.7, "hole_density_of_states_mass_mₑ": 8.6, "effective_density_of_valence_states_at_300_K_per_cm3": 6.3e+20, "distance_to_the_next_valence_band_of_its_spin_eV": 0.0}, "structure": {"cell": {"a": 6.344, "b": 11.185, "c": 11.767, "beta": 80.78}, "sites": [["Ag", "2a", 0, 0, 0], ["Mn", "2d", 0, 0.5, 0.5], ["Mn", "4g", 0, 0.3278, 0], ["Mn", "4h", 0, 0.1671, 0.5], ["Cl", "4i", 0.1304, 0, 0.6195], ["Cl", "4i", 0.2912, 0, 0.1163], ["Cl", "8j", 0.1308, 0.3337, 0.6195], ["Cl", "8j", 0.2173, 0.1741, 0.8754]], "relaxed_in": "r²SCAN+U+rVV10 (U = 1.7 eV on Mn)", "starting_structure": "a calculated one from the Alexandria database"}, "ground_state": {"method": "r²SCAN+U+rVV10", "program": "dft", "energy_above_hull_meV_per_atom": 11, "magnetic_order": "antiferromagnetic"}, "notes_on_the_results": {"notes": ["Electrons: 6.34 mₑ at 2° from a, 18.1 along b and 100 at 2° from the normal to the ab plane, with a harmonic mean of 13.5. Within the layers the mass runs from 6.35 mₑ along a to 18.1 along b, with a harmonic mean of 9.40. Their density-of-states mass, with all bands and valleys, is 8.71 mₑ. At the edge's own wavevector, the next band of its spin lies 3.94 eV higher. Among the states within 0.1 eV of the edge, that vertical distance falls to about 3.77 eV.", "Holes: 5.47 mₑ along a, 5.98 along b and 59 normal to the ab plane, with a harmonic mean of 8.18. Within the layers the mass runs from 5.47 mₑ along a to 5.98 along b, with a harmonic mean of 5.72. Their density-of-states mass, with all bands and valleys, is 8.62 mₑ. At the edge's own wavevector, the next band of its spin lies 0.19 eV lower. Among the states within 0.1 eV of the edge, that vertical distance falls to zero.", "The gap of these bands, 0.27 eV, is well under HSE06's, 0.98, but HSE06 can overstate the gaps of such compounds, so either may be the nearer.", "The real crystal may be a metal, without these band edges.", "The remaining notes are on the crystal's structure and ground state.", "The crystal's relaxation moved far from the starting structure.", "The crystal has moments on Ag, which has no U, and in our tests on such compounds so narrow a gap in r²SCAN+U+rVV10 was typically a seventh of HSE06's."], "on_the_method": {"known_error": "We have no test on magnets or on bands as narrow as its electrons' and holes', whose masses depend strongly on the functional and the U, and whose real carriers often hop as small polarons."}}, "run_times": {"this_property": ["r²SCAN+U+rVV10 single point with band energies, 9 runs (36 atoms, 54 k-points, spin-polarised): from 25 s (bands at 2 k-points) to 11 min (bands at 184 k-points) on 16 vCPUs, summing to 36 min.", "BoltzTraP2, band interpolation and Boltzmann transport (36 atoms, 24 bands, 439 irreducible k-points): 5 s on 4 vCPUs (AMD EPYC).", "Together these used 9.7 vCPU-hours."]}}